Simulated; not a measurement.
{"material": "amorphous SiO₂/largely crystalline HfO₂ with an oxide layer of 75% Ac and 25% Pb", "family": "dipole layers between amorphous silica and largely crystalline hafnia", "design": {"dopant": "Pb", "codopant": "Ac", "share": 75}, "added_cations_1e14_per_cm2": {"Ac": 5.44, "Pb": 1.81}, "method": "Learned potentials made this structure. NEP89 quenched the two films, and PET-MAD relaxed them, and then, with every mass set to 25 u, melted the middle of the stack at 5000 K, held it at 3200 K for 4.5 ps, cooled it to 1400 K in 9 ps and then to 100 K, and relaxed it. r²SCAN at 500 eV (PAW, Γ point, dipole correction) then relaxed it for up to 12 steps, towards 0.12 eV/Å. Atoms tagged 0 stayed where the potentials put them, and those tagged 2 moved as one body. The undoped stacks' and crystalline oxides' values were calculated beforehand in the DFT code, with the same PAW files. A threshold shift is the vacuum step of a blank, which is the same stack with a layer of HfO₂, less this stack's.", "check_against_measurements": "This method missed its check: for six elements, differences between mean shifts were 0.32 V off, where 0.25 was allowed and predicting no change gives 0.44. That supports a large change's direction, and not its size. The other quantities are unchecked. No measured shift was compared for Ac. No measured shift was compared for Pb.", "limits": "There is no silicon channel, gate metal or fixed charge, and the layer was put at the interface by hand. The potentials have no explicit long-range electrostatics. PET-MAD's energies favour large dipoles more than r²SCAN's do, so it probably exaggerates differences between layers. The slab's free faces can set its gap. The melt's height is fixed by an assumed volume for each oxide, which the added thickness mostly repeats.", "note": "This is one small glass. Its step scatters from glass to glass by 0.6 to 1.2 V, depending on the layer, so only the mean of many is a prediction. A state's shares are as the DFT code divides it among the atoms, and another division would give other shares.", "zero_of_the_shifts": "The blank only adds HfO₂ to HfO₂, which should shift nothing, yet its vacuum step lies 0.26 ± 0.05 V from that of the stack with no layer, for an unknown cause. So the zero of these shifts is unsure by about that much, and those from the blank were mostly more negative than the measured ones.", "threshold_shift_of_all_cells_V": {"mean": -0.815, "standard_error": 0.072, "cells": 127, "mean_from_the_stack_with_no_layer": -0.549}, "r2SCAN": {"vacuum_step_hafnia_less_silica_eV": -0.225, "slab_gap_eV": 3.52, "highest_filled_state_shares": {"Si": 0.01, "O": 0.94, "Hf": 0.02, "Ac": 0.02, "Pb": 0.01}, "lowest_empty_state_shares": {"Si": 0.4, "O": 0.57, "Hf": 0.0, "Ac": 0.02, "Pb": 0.01}, "threshold_shift_V": -1.147, "largest_force_left_eV_per_angstrom": 0.083, "dopants": {"Ac": {"effective_coordination_number": 5.84, "oxygen_bond_angstrom": 2.512, "share_of_its_oxygens_on_Si": 0.5, "share_of_its_oxygens_on_Hf": 0.5}, "Pb": {"effective_coordination_number": 3.64, "oxygen_bond_angstrom": 2.356, "share_of_its_oxygens_on_Si": 0.57, "share_of_its_oxygens_on_Hf": 0.29}}, "Si_O_Si_bridges": 40, "oxygens_on_one_Si": 15, "O_O_bonds": 0}, "structure_from_the_learned_potentials": {"cell_angstrom": [10.5, 10.5, 30.0], "elements": "Si Si Si O Si O Si O O O O Si Si Si Si O O Si O Si Si O O Si O Si O O Si O O Si O Si O Si Si O Si Si Si O O O O O O O O Si O O O O Si O O O O O O O O O O O O O O O O O O Hf Hf O O O O O O O O O Hf O O O O O O O O Hf O O O Hf O Hf O O Hf O Hf Hf Hf O O O Hf O O Hf Hf O O Hf O O Hf Hf O O O Hf Hf O O Hf Hf O Hf O O O O Hf Hf O O Hf O O O Ac O Ac Ac Ac O O O O O Pb O O Pb Ac O Ac O", "tags": "1011110001110111010111011010011010000100011100000101010010010000010101112111121121112221222121112212112211222222221122221121211112112121121212211111111111111111111", "positions_angstrom": [[3.07, 6.394, 11.628], [4.583, 10.281, 6.282], [5.776, 5.866, 11.187], [2.042, 9.209, 14.501], [10.288, 1.239, 17.219], [8.178, 4.019, 10.274], [7.96, 3.932, 8.668], [3.571, 0.845, 5.524], [2.392, 4.998, 7.786], [2.715, 2.341, 12.211], [5.965, 6.77, 9.869], [1.249, 6.717, 16.352], [2.43, 1.911, 6.041], [2.388, 0.892, 11.544], [5.506, 2.855, 10.385], [3.039, 0.863, 10.064], [4.439, 0.126, 7.885], [2.946, 3.68, 13.164], [9.932, 1.533, 7.54], [8.58, 5.171, 11.425], [9.896, 10.336, 10.959], [4.64, 6.522, 12.075], [4.771, 2.489, 9.063], [3.076, 8.906, 13.312], [5.258, 4.354, 10.78], [3.667, 1.329, 8.687], [3.048, 6.417, 9.992], [2.744, 3.464, 5.613], [8.448, 7.494, 6.839], [8.24, 5.022, 16.13], [3.151, 10.222, 12.345], [3.612, 7.319, 6.569], [2.573, 4.963, 12.196], [7.721, 10.218, 6.101], [0.664, 5.128, 5.92], [2.115, 6.365, 8.618], [6.062, 6.389, 8.308], [1.996, 3.729, 14.452], [2.249, 4.91, 6.161], [8.604, 1.15, 8.394], [9.87, 1.815, 5.937], [4.433, 3.684, 13.83], [10.276, 8.864, 10.313], [7.108, 5.63, 12.046], [9.361, 3.34, 5.599], [0.924, 1.578, 5.472], [7.606, 2.42, 8.209], [9.434, 7.773, 8.117], [8.337, 8.736, 5.799], [9.948, 7.437, 9.608], [4.711, 6.505, 7.448], [6.201, 1.828, 11.285], [7.852, 10.403, 7.713], [0.806, 0.582, 11.385], [9.651, 4.77, 6.343], [9.295, 4.494, 7.916], [9.054, 6.518, 10.624], [6.132, 10.405, 5.755], [3.072, 6.178, 5.513], [0.063, 6.813, 15.246], [4.128, 8.732, 5.983], [7.008, 7.414, 7.533], [8.808, 6.131, 6.009], [6.715, 4.896, 8.297], [2.352, 7.602, 7.579], [0.588, 0.281, 18.308], [8.712, 0.802, 5.357], [4.489, 8.61, 14.032], [2.51, 1.845, 7.668], [9.08, 0.767, 9.885], [0.969, 5.28, 17.127], [0.683, 6.456, 9.316], [8.534, 1.716, 24.569], [3.118, 7.009, 20.544], [8.33, 10.334, 20.418], [6.574, 3.228, 19.452], [9.832, 0.175, 15.997], [8.504, 3.466, 22.615], [3.738, 3.266, 18.827], [2.816, 6.512, 15.931], [0.85, 8.702, 24.643], [4.372, 8.759, 20.989], [6.904, 6.95, 19.02], [4.324, 5.215, 20.936], [4.659, 5.204, 23.099], [8.538, 8.708, 24.579], [8.502, 10.455, 22.623], [9.741, 8.785, 20.906], [5.779, 3.457, 22.803], [3.289, 1.708, 24.581], [8.507, 6.966, 22.613], [4.384, 1.692, 20.936], [0.534, 6.96, 22.814], [2.57, 3.282, 20.504], [5.803, 2.096, 17.105], [9.683, 5.184, 20.952], [3.29, 8.699, 24.569], [7.248, 6.957, 24.195], [1.822, 1.477, 20.844], [9.914, 5.212, 23.1], [9.049, 1.703, 20.852], [4.113, 10.418, 18.88], [7.243, 3.461, 24.195], [3.255, 6.937, 22.621], [8.35, 6.997, 20.521], [2.964, 10.45, 20.57], [9.914, 8.707, 23.112], [3.249, 10.461, 22.624], [3.25, 3.448, 22.615], [3.288, 5.195, 24.575], [9.915, 1.709, 23.107], [0.848, 1.71, 24.637], [0.845, 5.21, 24.633], [7.246, 10.459, 24.203], [5.698, 8.78, 19.299], [8.771, 9.456, 18.584], [0.527, 3.459, 22.817], [1.999, 10.455, 24.213], [6.099, 8.705, 24.627], [0.528, 10.457, 22.829], [8.31, 3.577, 20.521], [5.687, 5.304, 19.41], [6.093, 5.208, 24.624], [9.713, 6.974, 18.922], [8.535, 5.216, 24.566], [0.208, 5.046, 19.041], [5.19, 1.714, 19.035], [7.14, 5.299, 20.843], [6.034, 8.783, 17.302], [1.998, 6.951, 24.206], [0.216, 8.891, 18.909], [1.902, 8.704, 20.118], [4.658, 1.709, 23.105], [6.604, 0.277, 19.419], [6.096, 1.714, 24.628], [0.906, 3.306, 19.431], [7.981, 2.628, 15.408], [4.666, 8.703, 23.102], [7.487, 3.478, 17.234], [5.774, 10.458, 22.818], [7.128, 8.674, 20.797], [1.998, 3.455, 24.204], [5.78, 6.954, 22.804], [4.382, 7.016, 19.0], [8.792, 4.318, 18.657], [10.191, 9.162, 14.237], [7.923, 8.631, 14.898], [7.34, 0.192, 16.411], [10.145, 4.059, 14.973], [6.625, 2.734, 13.539], [2.42, 7.69, 12.364], [9.077, 10.127, 12.309], [1.855, 5.572, 20.11], [9.323, 4.48, 12.631], [8.804, 1.782, 17.774], [3.689, 8.704, 16.314], [0.607, 2.454, 16.558], [1.124, 8.028, 17.305], [6.558, 9.193, 13.073], [8.024, 7.179, 16.84], [5.797, 4.823, 17.408], [3.459, 4.13, 16.502], [6.381, 0.568, 14.171]]}, "structure_after_r2SCAN": {"cell_angstrom": [10.5, 10.5, 30.0], "elements": "Si Si Si O Si O Si O O O O Si Si Si Si O O Si O Si Si O O Si O Si O O Si O O Si O Si O Si Si O Si Si Si O O O O O O O O Si O O O O Si O O O O O O O O O O O O O O O O O O Hf Hf O O O O O O O O O Hf O O O O O O O O Hf O O O Hf O Hf O O Hf O Hf Hf Hf O O O Hf O O Hf Hf O O Hf O O Hf Hf O O O Hf Hf O O Hf Hf O Hf O O O O Hf Hf O O Hf O O O Ac O Ac Ac Ac O O O O O Pb O O Pb Ac O Ac O", "tags": "1011110001110111010111011010011010000100011100000101010010010000010101112111121121112221222121112212112211222222221122221121211112112121121212211111111111111111111", "positions_angstrom": [[2.963, 6.406, 11.591], [4.583, 10.281, 6.282], [5.683, 5.898, 11.185], [1.511, 9.306, 14.226], [9.656, 1.43, 17.35], [8.141, 4.037, 10.264], [7.96, 3.932, 8.668], [3.571, 0.845, 5.524], [2.392, 4.998, 7.786], [2.559, 2.377, 12.214], [5.908, 6.783, 9.858], [0.665, 6.842, 16.357], [2.43, 1.911, 6.041], [2.284, 0.929, 11.521], [5.48, 2.888, 10.393], [3.002, 0.921, 10.06], [4.439, 0.126, 7.885], [2.564, 3.742, 13.156], [9.932, 1.533, 7.54], [8.51, 5.206, 11.402], [9.828, 10.326, 10.982], [4.529, 6.515, 12.086], [4.771, 2.489, 9.063], [2.703, 8.936, 13.233], [5.167, 4.381, 10.783], [3.667, 1.329, 8.687], [3.064, 6.406, 9.954], [2.744, 3.464, 5.613], [8.448, 7.494, 6.839], [7.474, 5.03, 15.921], [3.046, 10.24, 12.294], [3.612, 7.319, 6.569], [2.374, 4.999, 12.112], [7.721, 10.218, 6.101], [0.664, 5.128, 5.92], [2.115, 6.365, 8.618], [6.062, 6.389, 8.308], [1.482, 3.77, 14.332], [2.249, 4.91, 6.161], [8.604, 1.15, 8.394], [9.87, 1.815, 5.937], [3.969, 3.853, 13.979], [10.247, 8.882, 10.289], [7.032, 5.67, 12.016], [9.361, 3.34, 5.599], [0.924, 1.578, 5.472], [7.606, 2.42, 8.209], [9.434, 7.773, 8.117], [8.337, 8.736, 5.799], [9.938, 7.451, 9.618], [4.711, 6.505, 7.448], [6.158, 1.897, 11.338], [7.852, 10.403, 7.713], [0.719, 0.628, 11.318], [9.651, 4.77, 6.343], [9.295, 4.494, 7.916], [8.992, 6.538, 10.578], [6.132, 10.405, 5.755], [3.072, 6.178, 5.513], [-0.385, 6.786, 15.129], [4.128, 8.732, 5.983], [7.008, 7.414, 7.533], [8.808, 6.131, 6.009], [6.715, 4.896, 8.297], [2.352, 7.602, 7.579], [-0.079, 0.467, 18.481], [8.712, 0.802, 5.357], [4.01, 8.606, 14.133], [2.51, 1.845, 7.668], [9.027, 0.76, 9.884], [0.377, 5.447, 17.188], [0.681, 6.472, 9.315], [7.686, 1.95, 24.549], [2.313, 7.248, 20.528], [7.564, 10.563, 20.376], [5.859, 3.389, 19.468], [9.231, 0.325, 16.173], [7.656, 3.701, 22.595], [3.073, 3.61, 18.857], [2.265, 6.731, 16.046], [0.001, 8.936, 24.623], [3.551, 9.005, 20.97], [6.072, 7.178, 19.084], [3.508, 5.427, 20.952], [3.81, 5.438, 23.079], [7.69, 8.942, 24.559], [7.653, 10.689, 22.603], [8.939, 8.988, 20.884], [4.93, 3.692, 22.783], [2.44, 1.943, 24.561], [7.659, 7.2, 22.593], [3.612, 1.916, 20.913], [-0.314, 7.194, 22.794], [1.807, 3.577, 20.491], [5.072, 2.359, 17.084], [8.884, 5.44, 20.935], [2.442, 8.933, 24.549], [6.4, 7.191, 24.175], [1.08, 1.768, 20.868], [9.066, 5.446, 23.08], [8.292, 1.922, 20.902], [3.308, 10.677, 18.859], [6.394, 3.696, 24.175], [2.407, 7.172, 22.601], [7.554, 7.22, 20.498], [2.113, 10.7, 20.513], [9.066, 8.941, 23.092], [2.4, 10.695, 22.604], [2.401, 3.682, 22.595], [2.44, 5.429, 24.555], [9.067, 1.944, 23.087], [-0.001, 1.944, 24.617], [-0.003, 5.444, 24.613], [6.398, 10.693, 24.183], [4.894, 8.997, 19.317], [8.018, 9.683, 18.577], [-0.322, 3.694, 22.797], [1.151, 10.69, 24.192], [5.251, 8.939, 24.607], [-0.321, 10.691, 22.809], [7.591, 3.788, 20.478], [4.894, 5.469, 19.432], [5.245, 5.442, 24.604], [8.897, 7.172, 18.872], [7.687, 5.45, 24.546], [-0.538, 5.289, 19.022], [4.431, 1.94, 19.025], [6.358, 5.48, 20.825], [5.18, 8.945, 17.308], [1.15, 7.186, 24.186], [-0.568, 9.05, 18.85], [1.092, 8.89, 20.095], [3.809, 1.943, 23.085], [5.838, 0.49, 19.356], [5.247, 1.949, 24.608], [0.08, 3.547, 19.506], [7.466, 2.586, 15.506], [3.818, 8.937, 23.082], [6.853, 3.585, 17.208], [4.925, 10.693, 22.798], [6.342, 8.93, 20.787], [1.15, 3.69, 24.184], [4.932, 7.188, 22.784], [3.589, 7.208, 19.017], [8.046, 4.584, 18.598], [9.641, 9.202, 14.458], [7.267, 8.739, 15.029], [6.714, 0.306, 16.496], [9.645, 4.163, 15.009], [6.136, 2.857, 13.654], [2.253, 7.709, 12.212], [8.988, 10.088, 12.3], [1.047, 5.796, 20.171], [9.284, 4.555, 12.592], [8.171, 1.988, 17.925], [3.002, 8.987, 16.291], [0.04, 2.601, 16.694], [0.349, 8.21, 17.204], [6.025, 9.308, 13.167], [6.993, 7.112, 16.818], [5.211, 5.117, 17.422], [2.94, 4.281, 16.426], [5.77, 0.685, 14.203]]}, "run_times": ["melt and quench of 2 cells with the learned potential PET-MAD, 64 runs (163 atoms): 2,033 to 6,212 s each on 4 vCPUs (AMD EPYC, Intel Xeon).", "r²SCAN relaxation, 128 runs (163 atoms): 341 to 1,994 s each on 16 vCPUs (AMD EPYC, Intel Xeon).", "HSE06 single point, 4 runs (163 atoms): 802 to 1,280 s each on 16 vCPUs (AMD EPYC, Intel Xeon)."]}